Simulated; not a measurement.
{"formula": "YZrCo", "space_group": "P2_1/m", "property": "a calculation that gave no result", "of": {"calculation": "the spins' linear response", "settings": {"transition": "Néel", "functional": "r2SCAN"}}, "method": {"name": "the spins' linear response, for the crystal as relaxed in r²SCAN", "program": "dft"}, "notes": ["The remaining notes are on the crystal's structure and ground state.", "r²SCAN puts the magnetic metals Cr, Fe and Co too low in energy beside many of their compounds, so one that has been made can seem unstable, most of all where that element is among its competing phases.", "r²SCAN can give a metal moments that are too large, or that the real one lacks, and can choose the wrong order."], "structure": {"cell": {"a": 5.484, "b": 4.274, "c": 5.854, "beta": 104.42}, "sites": [["Y", "2e", 0.0763, 0.25, 0.2799], ["Zr", "2e", 0.4635, 0.25, 0.8099], ["Co", "2e", 0.6205, 0.25, 0.4276]], "relaxed_in": "r²SCAN", "starting_structure": "a calculated one from the Alexandria database"}, "ground_state": {"method": "r²SCAN", "program": "dft", "energy_above_hull_meV_per_atom": 161, "magnetic_order": "antiferromagnetic"}, "notes_on_the_results": {"notes": ["The calculation in r²SCAN gave no ordering temperature. The response couldn't be completed, as happens where a moment dies on the finer mesh or the state is unstable, so there are no values."]}, "run_times": {"this_calculation": ["r²SCAN single point (12 atoms, 60 k-points, spin-polarised, light settings): 21 s on 4 vCPUs (Intel Xeon).", "r²SCAN single point with exchange couplings, stopped by an error (12 atoms, 324 k-points, spin-polarised): 2.0 min on 16 vCPUs (AMD EPYC).", "Together these used 33 vCPU-minutes."]}}